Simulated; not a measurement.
{"formula": "Zr3Co3Ga", "space_group": "Cmcm", "property": "magnetic ground state among collinear orders", "method": {"name": "r²SCAN", "program": "dft", "known_error": "On metals of V to Ni other than oxides and halides in our tests, it told rightly whether a magnet has a net moment or is an antiferromagnet in 82 of 96, made strong magnets' net moments 14% too large on average, and gave moments to 13 of 22 that have no magnetic order. Its competing phases and elements may have used any of our builds. Put on one zero, their energies agreed within 0.13 meV per atom in nine of ten, but about one magnetic run in fifty ended in another state."}, "notes": ["r²SCAN puts the magnetic metals Cr, Fe and Co too low in energy beside many of their compounds, so one that has been made can seem unstable, most of all where that element is among its competing phases."], "values": {"magnetic_order": "none", "kind_of_order_is_decided_in_this_method": true, "net_moment_μB_per_formula_unit": 0.0}, "structure": {"cell": {"a": 4.003, "b": 9.091, "c": 12.198}, "sites": [["Zr", "4c", 0, 0.0121, 0.25], ["Zr", "8f", 0, 0.298, 0.1052], ["Co", "4c", 0, 0.74, 0.25], ["Co", "8f", 0, 0.4092, 0.5935], ["Ga", "4a", 0, 0, 0]], "relaxed_in": "r²SCAN", "starting_structure": "a calculated one from the Alexandria database"}, "ground_state": {"method": "r²SCAN", "program": "dft", "energy_above_hull_meV_per_atom": 86}, "notes_on_the_results": {"notes": ["No lower state came from starting with parallel or opposed spins."]}}